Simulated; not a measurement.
{"series": "Exchange of F in SnF4 with a co-reactant, in the gas", "what_changes": "the co-reactant", "about": "These values are gathered from the members' own records, and the series may have further members that aren't given here. A pair of members is compared in the methods that have both. The methods disagree on it if two put it in opposite orders, each by more than any stated margin, and it's otherwise too close to tell if one is within that margin. Signs are counted likewise. A percentage is null where the mean size is within the margin. Agreement between methods doesn't show that they're right.", "quantities": [{"quantity": "the reaction's enthalpy at 298 K, in kJ/mol", "methods_and_checks": ["Single points, in Gaussian bases, on PBE0-D3(BJ) structures, with shared vibrational and spin–orbit terms. CCSD(T) is in a triple-zeta basis, with MP2's correction to quadruple zeta. A member may never have been made. The check that follows covers only the members that are marked as within it. On 30 measured exchange enthalpies (nearly all the mean, per ligand, of replacing all of a centre's halides, methyls or hydrides with HF or water), ωB97M-V is off by a mean of 5 kJ/mol (11%), and passes the marks that were set beforehand."], "members": [{"member": "NH3, which leaves NH2 on the centre and gives H–F", "ωB97M-V": 22.2, "PBE0-D3(BJ)": 18.7, "r²SCAN-D4": 28.8, "ωB97M(2)": 22.5, "CCSD(T)": 15.8}, {"member": "H2O, which leaves OH on the centre and gives H–F", "ωB97M-V": 16.7, "PBE0-D3(BJ)": 14.9, "r²SCAN-D4": 19.0, "ωB97M(2)": 15.5, "CCSD(T)": 11.9}, {"member": "H2S, which leaves SH on the centre and gives H–F", "ωB97M-V": -26.6, "PBE0-D3(BJ)": -34.5, "r²SCAN-D4": -23.1, "ωB97M(2)": -25.9, "CCSD(T)": -30.4}], "agreement": {"margin": 4.0, "all methods": {"on_each_member's_sign": {"agree": 3, "disagree": 0}, "on_each_pair's_order": {"agree": 2, "disagree": 0, "too_close_to_tell": 1}}, "PBE0-D3(BJ) against ωB97M-V": {"on_each_member's_sign": {"agree": 3, "disagree": 0}, "on_each_pair's_order": {"agree": 2, "disagree": 0, "too_close_to_tell": 1}, "mean_difference": -4.4, "mean_absolute_difference_as_percent_of_the_mean_size": 20.2, "mean_absolute_difference_in_changes_between_members_as_percent_of_their_mean_size": 12.5}, "r²SCAN-D4 against ωB97M-V": {"on_each_member's_sign": {"agree": 3, "disagree": 0}, "on_each_pair's_order": {"agree": 3, "disagree": 0}, "mean_difference": 4.13, "mean_absolute_difference_as_percent_of_the_mean_size": 18.9, "mean_absolute_difference_in_changes_between_members_as_percent_of_their_mean_size": 8.8}, "ωB97M(2) against ωB97M-V": {"on_each_member's_sign": {"agree": 3, "disagree": 0}, "on_each_pair's_order": {"agree": 3, "disagree": 0}, "mean_difference": -0.0667, "mean_absolute_difference_as_percent_of_the_mean_size": 3.4, "mean_absolute_difference_in_changes_between_members_as_percent_of_their_mean_size": 3.9}, "CCSD(T) against ωB97M-V": {"on_each_member's_sign": {"agree": 3, "disagree": 0}, "on_each_pair's_order": {"agree": 2, "disagree": 0, "too_close_to_tell": 1}, "mean_difference": -5.0, "mean_absolute_difference_as_percent_of_the_mean_size": 22.9, "mean_absolute_difference_in_changes_between_members_as_percent_of_their_mean_size": 5.3}}}, {"quantity": "the saddle point's enthalpy over the separate reactants at 298 K, in kJ/mol", "methods_and_checks": ["Single points, in Gaussian bases, on PBE0-D3(BJ) structures, with shared vibrational and spin–orbit terms. CCSD(T) is in a triple-zeta basis, with MP2's correction to quadruple zeta. A member may never have been made. The check that follows covers only the members that are marked as within it. A check on 9 measured activation energies (of β-hydride elimination from alkyls of B, Al and Ga, and of the decay of SiH4, Si2H6 and GeH4) missed its marks, as only 5 gave a saddle in PBE0. With ωB97M-V added for such saddles, 9 of the same cases give one, and ωB97M-V is off by a mean of 10 kJ/mol (6.3%), and most on Si2H6, whose saddle lies under its products. Its changes between like molecules are 83% off, and too few are clear for a verdict. Any complex of the two reactants isn't calculated here. Where a Lewis acid meets a base such as NH3 or H2O, the barrier from their complex can be higher by 100 kJ/mol or more."], "members": [{"member": "NH3, which leaves NH2 on the centre and gives H–F", "note": "The saddle lies below the separate reactants, which first bind to each other. In enthalpy the saddle lies below the separate products, so parting those takes more than this barrier.", "ωB97M-V": -6.5, "PBE0-D3(BJ)": -13.0, "r²SCAN-D4": -15.3, "ωB97M(2)": -2.8, "CCSD(T)": -4.6}, {"member": "H2O, which leaves OH on the centre and gives H–F", "note": "The saddle lies below the separate reactants, which first bind to each other. In enthalpy the saddle lies below the separate products, so parting those takes more than this barrier.", "ωB97M-V": -5.1, "PBE0-D3(BJ)": -8.0, "r²SCAN-D4": -18.1, "ωB97M(2)": -1.4, "CCSD(T)": -1.0}, {"member": "H2S, which leaves SH on the centre and gives H–F", "ωB97M-V": 11.4, "PBE0-D3(BJ)": -3.1, "r²SCAN-D4": -11.2, "ωB97M(2)": 15.7, "CCSD(T)": 18.9}], "agreement": {"margin": 4.0, "all methods": {"on_each_member's_sign": {"agree": 0, "disagree": 1, "too_close_to_tell": 2}, "on_each_pair's_order": {"agree": 2, "disagree": 0, "too_close_to_tell": 1}}, "PBE0-D3(BJ) against ωB97M-V": {"on_each_member's_sign": {"agree": 2, "disagree": 0, "too_close_to_tell": 1}, "on_each_pair's_order": {"agree": 2, "disagree": 0, "too_close_to_tell": 1}, "mean_difference": -7.97, "mean_absolute_difference_as_percent_of_the_mean_size": 103.9, "mean_absolute_difference_in_changes_between_members_as_percent_of_their_mean_size": 64.8}, "r²SCAN-D4 against ωB97M-V": {"on_each_member's_sign": {"agree": 2, "disagree": 1}, "on_each_pair's_order": {"agree": 2, "disagree": 0, "too_close_to_tell": 1}, "mean_difference": -14.8, "mean_absolute_difference_as_percent_of_the_mean_size": 193.0, "mean_absolute_difference_in_changes_between_members_as_percent_of_their_mean_size": 77.1}, "ωB97M(2) against ωB97M-V": {"on_each_member's_sign": {"agree": 1, "disagree": 0, "too_close_to_tell": 2}, "on_each_pair's_order": {"agree": 2, "disagree": 0, "too_close_to_tell": 1}, "mean_difference": 3.9, "mean_absolute_difference_as_percent_of_the_mean_size": 50.9, "mean_absolute_difference_in_changes_between_members_as_percent_of_their_mean_size": 3.4}, "CCSD(T) against ωB97M-V": {"on_each_member's_sign": {"agree": 2, "disagree": 0, "too_close_to_tell": 1}, "on_each_pair's_order": {"agree": 2, "disagree": 0, "too_close_to_tell": 1}, "mean_difference": 4.5, "mean_absolute_difference_as_percent_of_the_mean_size": 58.7, "mean_absolute_difference_in_changes_between_members_as_percent_of_their_mean_size": 31.3}}}]}